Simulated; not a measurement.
{"formula": "PdAuF5", "space_group": "P-1", "property": "magnetic ground state among collinear orders", "method": {"name": "r²SCAN", "program": "dft", "known_error": "On insulators without a U in our tests, it told rightly whether a magnet has a net moment or is an antiferromagnet in 124 of 135, missed measured ordered moments by 0.4 μB on average, and gave an order to 9 of 22 that really have none. Its competing phases and elements may have used any of our builds. Put on one zero, their energies agreed within 0.13 meV per atom in nine of ten, but about one magnetic run in fifty ended in another state."}, "notes": ["The moments are spins alone, and a site's is that within a sphere whose radius is about 0.4 of its atom's shortest bond.", "A label such as F2 counts that element's sites, in the structure's order.", "The values with spin–orbit coupling rest on a further run, with no atom moved and the spins started along c. All the others leave it out."], "caution": "Some of these results are doubtful; see the notes after them.", "structure": {"cell": {"a": 4.147, "b": 5.016, "c": 5.571, "alpha": 91.38, "beta": 101.3, "gamma": 110.84}, "sites": [["Pd", "1a", 0, 0, 0], ["Au", "1g", 0, 0.5, 0.5], ["F", "1d", 0.5, 0, 0], ["F", "2i", 0.1455, 0.3907, 0.8242], ["F", "2i", 0.2005, 0.249, 0.3603]], "relaxed_in": "r²SCAN", "starting_structure": "a calculated one, made by putting other elements into a structure from the Materials Project or the Crystallography Open Database and relaxing it with the learned potential PET-OMat"}, "values": {"magnetic_order": "antiferromagnetic", "kind_of_order_is_decided_in_this_method": true, "net_moment_μB_per_formula_unit": 0.0, "site_moments_μB": {"Pd": [1.25, -1.25], "Au": [0.05, -0.05], "F2": [0.06, -0.06], "F3": [0.06, -0.06]}, "with_spin_orbit": {"sizes_of_spin_moments_μB": {"Pd": 1.25}}, "without_it_on_the_same_k_points": {"sizes_of_spin_moments_μB": {"Pd": 1.25}}, "list_of_orders": [{"order": "spins opposed in all of the Pd–Pd pairs at 4.13 Å, all at 5.02 Å and none at 5.61 Å", "energy_meV_per_magnetic_atom": -129}, {"order": "spins opposed in all of the Pd–Pd pairs at 4.13 Å, all at 5.02 Å and all at 5.61 Å", "energy_meV_per_magnetic_atom": -129}, {"order": "the ground state's order (spins opposed in all of the Pd–Pd pairs at 4.13 Å, none at 5.02 Å and none at 5.61 Å)", "energy_meV_per_magnetic_atom": -128}, {"order": "spins opposed in all of the Pd–Pd pairs at 4.13 Å, none at 5.02 Å and all at 5.61 Å", "energy_meV_per_magnetic_atom": -127}, {"order": "parallel spins", "energy_meV_per_magnetic_atom": 0}]}, "ground_state": {"method": "r²SCAN", "program": "dft", "energy_above_hull_meV_per_atom": 27}, "notes_on_the_results": {"notes": ["By their coarse meshes of k-points, the list's energies can be several meV off.", "Spins are opposed in all of the Pd–Pd pairs at 4.15 Å and in none at 5.02 Å. The spins form alternating (100) layers, 3.8 Å apart. The pairs that F bridges at over 140° are Pd–F–Pd at 4.15 Å (180°), all opposed.", "This is the lowest state found from 13 collinear starts. The list's distances and energies, per Pd, are from rougher runs with fewer k-points, on the structure relaxed from parallel spins. With the two compared states relaxed and with the full k-points, this state lies 135 meV per Pd below parallel spins. The order that is lowest in the list has no final run to set against this one, so the pattern of the opposed spins is in doubt. The list leaves out further states, from −6.7 up. In the list, the state at 0 is a metal.", "Without a U, the gap in r²SCAN of a compound with moments on an open d shell can be several times too narrow."]}}